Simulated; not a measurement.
{"formula": "Ba2Ag2NiO2Se2", "space_group": "I4/mmm", "property": "surface energy and band edges", "of": {"face": "(0 0 1)", "termination": "half a plane of Ag, with Se at 1.78 Å beneath it as cut"}, "method": {"name": "r²SCAN on a slab, with HSE06 for the band edges that are marked so", "program": "dft", "known_error": "Magnets with a gap are untested, and on ten faces of other crystals ionisation energies were on average 0.8 eV too low in r²SCAN and 0.4 eV off in HSE06, and up to 1.7 and 1.1 too low."}, "notes": ["The slab was started in the crystal's magnetic order, and no other was tried at the face.", "The moments are sizes, for each element's outermost atoms, however deep those lie. Each is within a sphere whose radius is about 0.4 of its atom's shortest bond, so a change in that bond at the face changes the value by that alone.", "The cut leaves half of one plane on each side, and a face that ends in a whole plane can have very different values.", "The cut breaks 22.5 Ag–Se (2.76 Å) bonds per nm², besides 11.2 Ag–Ag (2.98 Å) contacts, for the two new faces together.", "The slab's atoms weren't shaken in DFT, so any distortion that orders the orbitals at the face may have been missed. In our tests with a U on six faces whose ions have a choice of orbitals, shaking lowered two surface energies, by 12 and 23%.", "The slab is bare and stoichiometric. A learned potential (PET-OMat) chose its cut and starting positions, from which r²SCAN relaxed it, with its middle held. A reconstruction may have been missed.", "The remaining notes are on the crystal's structure and ground state.", "r²SCAN can choose the wrong magnetic order, or give one to a crystal that really has none."], "caution": "Some of these results are doubtful; see the notes after them.", "structure": {"cell": {"a": 4.218, "c": 20.013}, "sites": [["Ag", "4d", 0, 0.5, 0.25], ["Ba", "4e", 0, 0, 0.4143], ["Ni", "2a", 0, 0, 0], ["O", "4c", 0, 0.5, 0], ["Se", "4e", 0, 0, 0.161]], "relaxed_in": "r²SCAN", "starting_structure": "a calculated one from the Open Quantum Materials Database", "slab": {"atoms": 54, "thickness_A": 30.0, "surface_cell": {"a": 5.97, "b": 5.97, "gamma": 90.0}}}, "values": {"surface_energy_J_per_m2": 0.81, "ionisation_energy_eV": 5.24, "electron_affinity_eV": 4.72, "ionisation_energy_hse06_eV": 5.6, "electron_affinity_hse06_eV": 4.08, "gap_at_face_eV": 0.53, "tensile_surface_stress_averaged_over_directions_N_per_m": 0.0, "outer_atoms_move_out_from_slab_middle_A": {"Ag": -0.62}, "moment_within_spheres_of_topmost_atoms_μB": {"Ni": 1.52}, "their_moment_within_spheres_in_the_crystal_μB": {"Ni": 1.54}}, "ground_state": {"method": "r²SCAN", "program": "dft", "energy_above_hull_meV_per_atom": 62, "magnetic_order": "antiferromagnetic"}, "notes_on_the_results": {"notes": ["Those differ slightly, which adds to the error of any difference between the runs, and can by itself fail a check.", "Another cut of this face gives 0.69 J/m², as the mean of its two sides.", "The remaining notes are on the crystal's structure and ground state.", "Without a U, the gap in r²SCAN of a compound with moments on an open d shell can be several times too narrow."]}, "run_times": {"this_property": ["The learned potential PET-OMat, first guess at the structure, which DFT may not use (18 atoms): 12 s on 4 vCPUs (AMD EPYC).", "The learned potential PET-OMat, screening and relaxations of candidate slabs, 4 runs: from 57 s (at most 96 atoms, 1 face) to 3.7 min (at most 96 atoms, 11 faces) on 16 vCPUs, summing to 9.7 min.", "r²SCAN relaxation in a fixed cell, 10 runs (spin-polarised, cell with vacuum): from 80 s (36 atoms, 16 k-points, 5 steps) to 8.8 min (90 atoms, 6 k-points, 6 steps) on 16 vCPUs (AMD EPYC), summing to 47 min.", "r²SCAN single point, 20 runs (spin-polarised): from 23 s (36 atoms, 9 k-points, cell with vacuum) to 17 min (90 atoms, 12 k-points, cell with vacuum) on 16 vCPUs, summing to 81 min.", "r²SCAN single point, 2 runs (90 atoms, 35 k-points, spin-polarised, cell with vacuum): 20 to 21 min each on 32 vCPUs (AMD EPYC).", "r²SCAN single point with band energies, 5 runs (spin-polarised): from 23 s (18 atoms, 75 k-points, bands at 1 k-point) to 12 min (108 atoms, 8 k-points, bands at 17 k-points, cell with vacuum) on 16 vCPUs, summing to 30 min.", "r²SCAN single point with band energies (18 atoms, 36 k-points, bands at 1 k-point, spin-polarised): 22 s on 4 vCPUs (AMD EPYC).", "HSE06 single point with band energies (18 atoms, 36 k-points, bands at 2 k-points, spin-polarised): 96 s on 16 vCPUs (AMD EPYC).", "HSE06 single point, 2 runs (4 k-points, spin-polarised, cell with vacuum): 9.4 min (54 atoms) and 23 min (72 atoms) on 16 vCPUs (AMD EPYC).", "HSE06 single point, with its SCF unconverged, 2 runs (36 atoms, 9 k-points, spin-polarised, cell with vacuum): 7.6 to 11 min each on 16 vCPUs (AMD EPYC).", "HSE06 single point, with its SCF unconverged (54 atoms, 4 k-points, spin-polarised, cell with vacuum): 22 min on 32 vCPUs (AMD EPYC).", "HSE06 single point, 2 runs (36 atoms, 9 k-points, spin-polarised, cell with vacuum): 2.1 to 2.3 h each on 16 vCPUs (AMD EPYC).", "HSE06 single point (54 atoms, 4 k-points, spin-polarised, cell with vacuum): 4.3 h on 32 vCPUs (AMD EPYC).", "r²SCAN single point, 2 runs (spin-polarised, cell with vacuum): 74 s (54 atoms, 4 k-points) and 8.4 min (90 atoms, 12 k-points) on 16 vCPUs (AMD EPYC).", "r²SCAN single point with band energies (90 atoms, 12 k-points, bands at 17 k-points, spin-polarised, cell with vacuum): 14 min on 16 vCPUs (AMD EPYC).", "Together these used 307 vCPU-hours.", "These runs were for 6 cuts of its faces together."]}}